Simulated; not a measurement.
{"formula": "PbAcPuO6", "space_group": "P-31c", "property": "electric field gradients and quadrupole couplings", "method": {"name": "r²SCAN+U (U = 1 eV on Pu)", "program": "dft", "known_error": "In our tests on 74 crystals, none a known magnet or with a U, 83 quadrupole couplings lay typically 10% from the measured ones, but small ones can be far off, and in four salts with nearly degenerate d orbitals Fe's Mössbauer splittings were mostly 1.6 to 3 times too large."}, "notes": ["The gradients are for atoms at rest. Vzz is the tensor's principal value of largest size. A coupling is the size of eQVzz/h, for the isotope's tabulated quadrupole moment Q (Stone, IAEA, INDC(NDS)-0833, 2021).", "Spin–orbit coupling is left out, which can move the gradients at and beside Pb and Pu. In our tests it moved some heavy elements' by next to nothing, and Bi's in Bi₂Se₃ by over half.", "We haven't compared a gradient at Pb and Ac with measurement, so the known error doesn't cover it.", "The gradients are those of the magnetic state, whose order, uneven filling of the orbitals or slight distortion can give a site a gradient or an asymmetry that the structure's symmetry forbids. Where it makes a site's atoms differ, the largest is given. An NQR line leaves out the hyperfine field of that order, which would split it.", "The remaining notes are on the crystal's structure and ground state.", "With spin–orbit coupling a gap in r²SCAN+U is usually too narrow, so it needn't be nearer the real one than the gap without.", "r²SCAN+U can choose the wrong magnetic order, or give one to a crystal that really has none."], "caution": "The crystal's structure or ground state is in some doubt; see the notes after the results.", "structure": {"cell": {"a": 6.228, "c": 8.956}, "sites": [["Pb", "2b", 0, 0, 0], ["Ac", "2c", "1/3", "2/3", 0.25], ["Pu", "2d", "2/3", "1/3", 0.25], ["O", "12i", 0.0603, 0.3943, 0.6309]], "relaxed_in": "r²SCAN+U (U = 1 eV on Pu)", "starting_structure": "a calculated one from the Alexandria database"}, "values": {"sites": {"Pb": {"Vzz_1e21_V_per_m2": 10.6, "asymmetry": 0.01}, "Ac": {"Vzz_1e21_V_per_m2": 43.2, "asymmetry": 0.0}, "Pu": {"Vzz_1e21_V_per_m2": null}, "O": {"Vzz_1e21_V_per_m2": 5.17, "asymmetry": 0.16, "Vzz_axis": "towards a neighbouring Pu", "isotope": "17O", "quadrupole_coupling_size_MHz": 3.2, "highest_NQR_line_MHz": 0.956}}}, "ground_state": {"method": "r²SCAN+U", "program": "dft", "energy_above_hull_meV_per_atom": 220, "magnetic_order": "antiferromagnetic"}, "notes_on_the_results": {"notes": ["In 10²¹ V/m², Vzz comes out as +27.8 (asymmetry 0.00) at Pu. That isn't given as a value, since the f shell may be partly filled, and this calculation can't be relied on for which of its orbitals are filled.", "By Löwdin's projections, O's p orbital along the axis of Vzz holds 1.47 electrons, and the two across it 1.62 each on average. These counts move charge from anions to cations, so they compare only between sites with like neighbours, and to about 0.03 electron. In our tests an imbalance of under 0.2 electron followed the gradient poorly.", "The remaining notes are on the crystal's structure and ground state.", "The ground state's moments on plutonium are the spins alone, without the orbital moments that spin–orbit coupling brings. The real moments on plutonium, and their order, may be quite different, or they may vanish.", "The electrons with a U may settle in several states, and this is the lowest that a search found in this cell.", "The ground state's band edges weren't searched for again with spin–orbit coupling, so its gap with that may be too wide."]}, "run_times": {"this_property": ["r²SCAN+U single point with electric field gradients (36 atoms, 90 k-points, spin-polarised): 40 s on 16 vCPUs (AMD EPYC).", "r²SCAN+U single point (36 atoms, 90 k-points, spin-polarised): 52 s on 16 vCPUs (AMD EPYC).", "Together these used 25 vCPU-minutes."]}}